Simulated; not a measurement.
{"material": "amorphous SiO₂/largely crystalline HfO₂ with an oxide layer of 75% Be and 25% Ca", "family": "dipole layers between amorphous silica and largely crystalline hafnia", "design": {"dopant": "Be", "codopant": "Ca", "share": 25}, "added_cations_1e14_per_cm2": {"Be": 5.44, "Ca": 1.81}, "method": "Learned potentials made this structure. NEP89 quenched the two films, and PET-MAD relaxed them, and then, with every mass set to 25 u, melted the middle of the stack at 5000 K, held it at 3200 K for 4.5 ps, cooled it to 1400 K in 9 ps and then to 100 K, and relaxed it. r²SCAN at 500 eV (PAW, Γ point, dipole correction) then relaxed it for up to 12 steps, towards 0.12 eV/Å. Atoms tagged 0 stayed where the potentials put them, and those tagged 2 moved as one body. The undoped stacks' and crystalline oxides' values were calculated beforehand in the DFT code, with the same PAW files. A threshold shift is the vacuum step of a blank, which is the same stack with a layer of HfO₂, less this stack's.", "check_against_measurements": "This method missed its check: for six elements, differences between mean shifts were 0.32 V off, where 0.25 was allowed and predicting no change gives 0.44. That supports a large change's direction, and not its size. The other quantities are unchecked. No measured shift was compared for Be. No measured shift was compared for Ca.", "limits": "There is no silicon channel, gate metal or fixed charge, and the layer was put at the interface by hand. The potentials have no explicit long-range electrostatics. PET-MAD's energies favour large dipoles more than r²SCAN's do, so it probably exaggerates differences between layers. The slab's free faces can set its gap. The melt's height is fixed by an assumed volume for each oxide, which the added thickness mostly repeats.", "note": "This is one small glass. Its step scatters from glass to glass by 0.6 to 1.2 V, depending on the layer, so only the mean of many is a prediction. A state's shares are as the DFT code divides it among the atoms, and another division would give other shares.", "zero_of_the_shifts": "The blank only adds HfO₂ to HfO₂, which should shift nothing, yet its vacuum step lies 0.26 ± 0.05 V from that of the stack with no layer, for an unknown cause. So the zero of these shifts is unsure by about that much, and those from the blank were mostly more negative than the measured ones. This layer's mean shift is negative from the blank and positive from the stack with no layer, so the calculation doesn't show which way it moves a threshold.", "threshold_shift_of_all_cells_V": {"mean": -0.222, "standard_error": 0.069, "cells": 128, "mean_from_the_stack_with_no_layer": 0.042}, "r2SCAN": {"vacuum_step_hafnia_less_silica_eV": -1.764, "slab_gap_eV": 3.549, "highest_filled_state_shares": {"O": 0.94, "Si": 0.03, "Hf": 0.01, "Ca": 0.01, "Be": 0.01}, "lowest_empty_state_shares": {"O": 0.39, "Si": 0.0, "Hf": 0.61, "Ca": 0.0, "Be": 0.0}, "threshold_shift_V": 0.175, "largest_force_left_eV_per_angstrom": 0.09, "dopants": {"Be": {"effective_coordination_number": 3.02, "oxygen_bond_angstrom": 1.551, "share_of_its_oxygens_on_Si": 0.67, "share_of_its_oxygens_on_Hf": 0.4}, "Ca": {"effective_coordination_number": 4.08, "oxygen_bond_angstrom": 2.329, "share_of_its_oxygens_on_Si": 1.0, "share_of_its_oxygens_on_Hf": 0.0}}, "Si_O_Si_bridges": 40, "oxygens_on_one_Si": 16, "O_O_bonds": 0}, "structure_from_the_learned_potentials": {"cell_angstrom": [10.5, 10.5, 28.0], "elements": "O Si O O Si O O O O O O O Si Si O O Si Si O O Si O O O O O O Si Si O Si Si O Si Si Si O Si O O O Si Si O O O O O Si Si O O Si Si O O O O O O Si O O O O Si O O O O Si O O O O Hf O O Hf O O O O O O O Hf O O O O O O Hf O O O O Hf O O O Hf Hf O O Hf Hf O O O O O O O O Hf O Hf O Hf Hf O Hf O Hf O Hf O Hf Hf O Hf O O Hf O Hf Hf O O Hf O Hf O O Ca Be O Ca O O Be Be O Be Be O O Be", "tags": "1110101000100111000001001001111110110001010111110001001000010100101100101222221122111122212121221122121111222111111212221222212121112121222112111111111111111111", "positions_angstrom": [[3.953, 6.561, 11.43], [0.661, 9.862, 14.124], [0.371, 3.952, 12.549], [10.174, 3.996, 5.413], [4.344, 0.798, 10.722], [6.128, 1.006, 5.89], [5.878, 1.294, 10.529], [4.032, 7.667, 8.514], [0.287, 7.834, 7.728], [8.171, 8.088, 8.078], [3.901, 0.75, 12.247], [9.475, 1.37, 5.804], [5.433, 10.312, 6.785], [3.554, 3.545, 9.657], [9.895, 8.798, 10.084], [10.355, 0.992, 10.787], [9.619, 8.668, 8.478], [2.504, 10.096, 7.046], [2.319, 4.42, 5.791], [2.261, 8.677, 6.244], [0.765, 8.012, 6.184], [6.995, 6.782, 10.179], [1.303, 0.606, 6.673], [10.314, 9.224, 5.573], [6.226, 9.587, 16.123], [5.412, 8.695, 6.467], [7.575, 3.194, 5.714], [2.408, 6.996, 11.676], [3.393, 0.86, 13.8], [3.631, 1.871, 9.685], [6.291, 10.37, 14.609], [8.788, 1.48, 11.085], [10.115, 4.208, 10.046], [4.936, 7.294, 7.21], [5.39, 5.347, 14.042], [0.859, 4.444, 11.119], [6.409, 2.52, 8.017], [6.594, 1.3, 9.078], [6.242, 6.45, 7.657], [2.167, 3.768, 10.451], [8.523, 5.543, 8.636], [9.935, 9.951, 11.246], [10.264, 0.127, 6.458], [8.081, 1.682, 9.625], [1.22, 6.016, 11.157], [2.265, 10.218, 14.112], [5.3, 6.774, 14.88], [8.818, 2.075, 16.786], [9.132, 2.937, 6.121], [0.816, 5.0, 6.045], [6.099, 10.469, 8.268], [2.283, 8.249, 10.626], [6.217, 2.586, 6.392], [9.75, 4.507, 8.51], [2.174, 7.275, 13.224], [9.269, 3.171, 7.725], [0.504, 5.069, 7.643], [4.152, 6.164, 6.333], [0.719, 6.55, 5.48], [4.426, 9.688, 10.31], [3.755, 4.588, 6.564], [6.184, 5.564, 12.627], [2.544, 9.824, 8.638], [3.454, 4.271, 8.128], [0.242, 9.573, 12.57], [7.463, 6.754, 8.65], [4.785, 4.165, 10.541], [8.574, 2.736, 12.076], [3.888, 0.28, 6.644], [4.923, 3.544, 6.065], [3.331, 8.752, 9.529], [9.679, 10.195, 7.92], [1.385, 0.662, 18.64], [2.694, 2.338, 20.567], [10.468, 2.33, 20.762], [4.098, 7.579, 21.057], [2.726, 0.581, 22.518], [7.977, 0.582, 22.519], [10.008, 3.857, 16.714], [3.891, 9.265, 16.943], [10.462, 5.826, 20.766], [7.972, 4.08, 22.533], [0.298, 8.368, 14.772], [6.223, 5.186, 17.7], [9.144, 9.267, 16.91], [3.101, 4.277, 15.587], [9.344, 4.077, 21.058], [2.722, 4.078, 22.528], [0.287, 0.575, 22.577], [7.37, 1.051, 14.749], [2.685, 5.824, 20.57], [3.676, 6.196, 16.885], [7.935, 5.824, 20.572], [7.89, 5.909, 18.374], [7.944, 2.34, 20.572], [10.468, 9.324, 20.759], [6.58, 0.324, 18.51], [3.828, 7.617, 18.99], [1.435, 2.329, 22.15], [7.974, 7.577, 22.523], [1.272, 7.452, 18.395], [5.533, 7.584, 22.587], [5.142, 7.696, 16.671], [10.462, 0.5, 17.082], [9.355, 3.294, 14.754], [8.807, 3.965, 18.632], [4.098, 4.08, 21.057], [6.686, 2.332, 22.154], [5.214, 9.329, 20.766], [0.838, 2.359, 16.853], [9.127, 0.573, 18.878], [9.288, 5.887, 16.858], [9.075, 7.587, 18.949], [3.74, 4.107, 18.843], [6.683, 7.684, 17.977], [0.283, 7.578, 22.582], [4.831, 3.99, 16.818], [5.538, 0.58, 22.58], [9.35, 7.575, 21.055], [5.53, 4.08, 22.586], [7.874, 9.256, 18.418], [4.103, 0.582, 21.054], [2.722, 7.577, 22.525], [6.682, 5.83, 22.158], [5.219, 2.333, 20.765], [7.689, 2.089, 18.466], [5.211, 5.832, 20.771], [2.529, 9.326, 18.464], [2.692, 9.328, 20.569], [2.554, 5.914, 18.56], [0.021, 7.688, 16.804], [3.641, 2.161, 16.991], [1.434, 9.325, 22.15], [10.365, 0.462, 14.999], [7.944, 9.328, 20.57], [2.259, 2.511, 18.358], [0.28, 4.076, 22.584], [9.354, 0.577, 21.052], [6.684, 9.329, 22.152], [3.923, 0.434, 18.928], [1.199, 9.407, 16.917], [1.43, 5.824, 22.154], [6.084, 2.447, 17.349], [4.973, 0.598, 17.188], [5.83, 4.218, 15.101], [1.189, 4.423, 18.102], [5.911, 7.907, 11.859], [1.259, 7.224, 14.37], [4.015, 4.728, 13.287], [7.167, 4.51, 10.896], [4.729, 0.624, 14.815], [2.799, 2.302, 13.95], [4.518, 5.157, 11.791], [9.648, 3.322, 13.181], [6.255, 9.369, 13.412], [3.195, 3.703, 14.166], [2.644, 5.669, 15.806], [8.391, 10.443, 11.599], [1.282, 6.343, 15.676], [8.503, 1.963, 15.154]]}, "structure_after_r2SCAN": {"cell_angstrom": [10.5, 10.5, 28.0], "elements": "O Si O O Si O O O O O O O Si Si O O Si Si O O Si O O O O O O Si Si O Si Si O Si Si Si O Si O O O Si Si O O O O O Si Si O O Si Si O O O O O O Si O O O O Si O O O O Si O O O O Hf O O Hf O O O O O O O Hf O O O O O O Hf O O O O Hf O O O Hf Hf O O Hf Hf O O O O O O O O Hf O Hf O Hf Hf O Hf O Hf O Hf O Hf Hf O Hf O O Hf O Hf Hf O O Hf O Hf O O Ca Be O Ca O O Be Be O Be Be O O Be", "tags": "1110101000100111000001001001111110110001010111110001001000010100101100101222221122111122212121221122121111222111111212221222212121112121222112111111111111111111", "positions_angstrom": [[3.903, 6.438, 11.315], [0.6, 9.68, 13.986], [0.424, 3.932, 12.513], [10.174, 3.996, 5.413], [4.344, 0.747, 10.639], [6.128, 1.006, 5.89], [5.872, 1.294, 10.529], [4.032, 7.667, 8.514], [0.287, 7.834, 7.728], [8.171, 8.088, 8.078], [3.789, 0.658, 12.121], [9.475, 1.37, 5.804], [5.433, 10.312, 6.785], [3.551, 3.468, 9.586], [9.875, 8.738, 10.068], [10.377, 0.94, 10.708], [9.619, 8.668, 8.478], [2.504, 10.096, 7.046], [2.319, 4.42, 5.791], [2.261, 8.677, 6.244], [0.765, 8.012, 6.184], [6.989, 6.74, 10.17], [1.303, 0.606, 6.673], [10.314, 9.224, 5.573], [6.095, 9.489, 15.922], [5.412, 8.695, 6.467], [7.575, 3.194, 5.714], [2.379, 6.907, 11.582], [3.248, 0.721, 13.652], [3.642, 1.8, 9.575], [6.165, 10.293, 14.403], [8.823, 1.444, 11.016], [10.114, 4.137, 10.024], [4.936, 7.294, 7.21], [5.248, 5.195, 13.854], [0.877, 4.386, 11.053], [6.409, 2.52, 8.017], [6.594, 1.3, 9.078], [6.242, 6.45, 7.657], [2.184, 3.681, 10.422], [8.523, 5.543, 8.636], [9.938, 9.912, 11.181], [10.264, 0.127, 6.458], [8.092, 1.637, 9.579], [1.194, 5.968, 10.991], [2.206, 10.021, 14.033], [5.112, 6.673, 14.585], [8.6, 1.925, 16.51], [9.132, 2.937, 6.121], [0.816, 5.0, 6.045], [6.099, 10.469, 8.268], [2.301, 8.237, 10.632], [6.217, 2.586, 6.392], [9.75, 4.507, 8.51], [2.121, 7.079, 13.148], [9.269, 3.171, 7.725], [0.504, 5.069, 7.643], [4.152, 6.164, 6.333], [0.719, 6.55, 5.48], [4.472, 9.641, 10.248], [3.755, 4.588, 6.564], [6.077, 5.403, 12.468], [2.544, 9.824, 8.638], [3.454, 4.271, 8.128], [0.297, 9.435, 12.416], [7.463, 6.754, 8.65], [4.81, 4.062, 10.429], [8.608, 2.728, 11.958], [3.888, 0.28, 6.644], [4.923, 3.544, 6.065], [3.327, 8.741, 9.513], [9.679, 10.195, 7.92], [1.13, 0.469, 18.367], [2.418, 2.148, 20.25], [10.192, 2.14, 20.444], [3.822, 7.389, 20.74], [2.45, 0.391, 22.201], [7.702, 0.391, 22.201], [9.821, 3.716, 16.506], [3.65, 9.124, 16.631], [10.186, 5.636, 20.449], [7.696, 3.89, 22.216], [0.134, 8.177, 14.55], [6.008, 4.82, 17.652], [8.899, 9.09, 16.6], [2.923, 4.108, 15.342], [9.069, 3.886, 20.74], [2.446, 3.888, 22.21], [0.011, 0.385, 22.26], [7.226, 0.982, 14.461], [2.409, 5.634, 20.253], [3.513, 6.039, 16.597], [7.659, 5.634, 20.254], [7.649, 5.706, 18.102], [7.669, 2.15, 20.254], [10.193, 9.134, 20.441], [6.323, 0.166, 18.287], [3.589, 7.45, 18.673], [1.16, 2.139, 21.832], [7.699, 7.387, 22.205], [1.022, 7.264, 18.14], [5.257, 7.394, 22.27], [4.884, 7.577, 16.356], [10.218, 0.328, 16.821], [9.227, 3.207, 14.551], [8.632, 3.778, 18.39], [3.822, 3.89, 20.74], [6.411, 2.142, 21.837], [4.938, 9.139, 20.448], [0.609, 2.175, 16.606], [8.854, 0.382, 18.564], [9.039, 5.7, 16.576], [8.817, 7.43, 18.622], [3.484, 3.927, 18.542], [6.444, 7.43, 17.609], [0.007, 7.388, 22.265], [4.618, 3.78, 16.603], [5.262, 0.39, 22.262], [9.074, 7.385, 20.737], [5.255, 3.89, 22.269], [7.58, 9.076, 18.06], [3.828, 0.392, 20.736], [2.447, 7.387, 22.207], [6.406, 5.639, 21.84], [4.943, 2.143, 20.447], [7.446, 1.922, 18.165], [4.935, 5.642, 20.454], [2.283, 9.147, 18.161], [2.416, 9.138, 20.252], [2.315, 5.742, 18.24], [-0.25, 7.496, 16.57], [3.41, 1.977, 16.725], [1.159, 9.135, 21.832], [10.244, 0.29, 14.768], [7.668, 9.138, 20.253], [2.021, 2.31, 18.072], [0.005, 3.886, 22.266], [9.079, 0.386, 20.735], [6.409, 9.139, 21.834], [3.647, 0.262, 18.638], [0.94, 9.21, 16.665], [1.155, 5.634, 21.836], [5.874, 2.219, 16.997], [4.748, 0.435, 16.933], [5.712, 4.141, 14.964], [0.956, 4.253, 17.836], [5.81, 7.754, 11.773], [1.101, 7.032, 14.205], [3.912, 4.527, 13.085], [7.147, 4.426, 10.771], [4.602, 0.525, 14.643], [2.58, 2.13, 13.777], [4.495, 5.033, 11.639], [9.653, 3.282, 13.042], [6.116, 9.283, 13.224], [2.996, 3.538, 13.922], [2.483, 5.508, 15.518], [8.421, 10.435, 11.586], [1.086, 6.134, 15.494], [8.304, 1.926, 14.905]]}, "run_times": ["melt and quench of 2 cells with the learned potential PET-MAD, 64 runs (160 atoms): 3,147 to 11,234 s each on 4 vCPUs (AMD EPYC, Intel Xeon).", "r²SCAN relaxation, 128 runs (160 atoms): 100 to 1,109 s each on 16 vCPUs (AMD EPYC, Intel Xeon).", "HSE06 single point, 4 runs (160 atoms): 388 to 697 s each on 16 vCPUs (AMD EPYC, Intel Xeon)."]}